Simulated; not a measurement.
{"formula": "SrCu3Si2", "space_group": "C2/m", "property": "orbital make-up of the electronic states", "method": {"name": "r²SCAN, with Löwdin's projections of the states", "program": "our DFT code", "known_error": "In our tests on 61 crystals, our DFT code and VASP agreed within 0.05 eV on a centre and 1 point on a share nine times in ten, but another choice of orbitals often changes a share by 10 to 60% of itself, and typically moves a centre by 0.1 eV, or by 0.3 for an early metal's d and 0.7 for a metal's p."}, "notes": ["Our DFT code projects the states on free atoms' orbitals, made orthogonal by Löwdin's method, and our own script averages over energy, so counts and shares are approximate.", "A shell's centre is the mean energy of the middle 80% of its filled states, over all its element's atoms, and its marks are the means around their 10% and 90% points. Its count includes its share of the bonds, so a formally empty shell has one too.", "Energies are from the Fermi level, and states are counted down to −12 eV, or −17 for Si 3p. A shell may have gaps between its marks, so its centre is a mean and needn't be a level. Weight in a distant band can pull a mark far out, and the centre too.", "Densities of states are of both spins, and are converged to about 5%, except beside narrow peaks and in dips. Those at the Fermi level are averaged over about 0.1 eV, so beside a steep edge they take in its tail.", "The rest of the states lies in shells that aren't named, such as most elements' outer s, or in no orbital, as between the atoms. Most metals' empty p shells aren't projected on, so their neighbours' counts and shares take in part of that weight.", "The empty d shell of Sr is projected on for the shares, and not for the counts.", "The d shell of Sr is wide enough to take in part of the neighbours' states, so its weight at the Fermi level can be too high."], "values": {"filled_shells": {"Cu 3d": {"electrons_per_atom": 9.7, "centre_eV": -3.47, "lower_mark_eV": -4.7, "upper_mark_eV": -2.3}, "Si 3p": {"electrons_per_atom": 3.6, "centre_eV": -3.05, "lower_mark_eV": -6.1, "upper_mark_eV": -0.5}}, "states_at_the_fermi_level_per_eV_per_atom": 0.4, "mean_states_per_eV_per_atom_in_ranges_from_the_fermi_level": {"−1.5 to 0 eV": 0.46, "−0.3 to 0 eV": 0.39, "0 to 0.3 eV": 0.38, "0 to 1.5 eV": 0.26}, "shares_at_the_fermi_level_percent": {"Si 3p": 48, "Cu 3d": 18, "Sr 4d": 18, "the rest": 16}, "states_at_the_fermi_level_per_eV_per_atom_of_its_element": {"Sr 4d": 0.44, "Cu 3d": 0.15, "Si 3p": 0.58}}, "structure": {"cell": {"a": 15.26, "b": 3.995, "c": 7.151, "beta": 113.35}, "sites": [["Sr", "4i", 0.1556, 0, 0.0737], ["Cu", "4i", 0.029, 0, 0.3597], ["Cu", "4i", 0.3158, 0, 0.5563], ["Cu", "4i", 0.412, 0, 0.3498], ["Si", "4i", 0.1798, 0, 0.6408], ["Si", "4i", 0.4803, 0, 0.8169]], "relaxed_in": "r²SCAN", "starting_structure": "a calculated one from the Alexandria database"}, "ground_state": {"method": "r²SCAN", "program": "our DFT code", "energy_above_hull_meV_per_atom": 54, "magnetic_order": "none"}, "notes_on_the_results": {"notes": ["Within 1.5 eV of the Fermi level the density of states, per eV and atom and averaged over about 0.1 eV, is highest (0.55) at −1.45 eV. Within 1.5 eV of the Fermi level it is lowest (0.19) at +0.85 eV."]}, "run_times": {"this_property": ["Our DFT code, r²SCAN single point with density of states, 2 runs (12 atoms, 486 k-points, 2,890-point k-mesh for the density of states): 79 s to 2.1 min each on 16 vCPUs (AMD EPYC).", "Of these, the runs added for the analysis of the shells (methods run: r²SCAN) used 34 vCPU-minutes.", "Of these, the runs added for the analysis of the Fermi level (methods run: r²SCAN) used 21 vCPU-minutes.", "A calculation may also rest on runs that weren't added for it."]}}